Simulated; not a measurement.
{"film": "amorphous In₂O₃", "defect": "one added H", "series": "Added H atoms in amorphous In₂O₃, from site to site", "method": "Plane-wave PAW DFT in our DFT code, at the one k-point (¼, ¼, ¼) and at the film's own fixed lattice. r²SCAN found the structures, with the middle of a smooth cutoff at 330 eV in the searches and then at 540 eV. HSE06, DD-PBE0 and HISS are single points at those structures, at 510 eV. DD-PBE0 has 1/ε∞ = 0.243 of exact exchange, by the film's calculated ε∞, and HISS is a double range-separated hybrid. An even number of electrons was relaxed without spin, and then tested for a lower magnetic state in r²SCAN, but in the hybrids only at saddles with a narrow gap. \"HSE06, relaxed\" is no single point, but has each structure converged again in HSE06. At each charge DFT relaxed starting structures about the site, and for a full shell that stayed there a learned potential proposed more. The lowest form at the site was taken, which needn't be the lowest in the cell. Where hops were searched, it then settled, step by step, into any lower minimum that it reaches with its electrons kept, either over less than 0.2 eV or, if that minimum is no hop away, by a way no higher than its lowest hop. Values are for the settled form unless they say otherwise. H was searched throughout one sphere, of radius 3.5 Å about an O, so its forms lie at different places. At +1 it's a hydroxyl. At −1 it was searched as H⁻ on metal, and separately as a hydroxyl beside two electrons that metals trap within 4.2 Å of the H, and a level takes the lower of those in each method unless it says otherwise. That second search mostly began by drawing two metals together as the O between them made way. It had no learned potential, hops or settling, so how fast its form arises is unknown, and charge 0 wasn't started from it. A formation energy has the Fermi level at the conduction edge, counts O from ½O₂ and H from ½H₂ at rest, and has Kumagai and Oba's correction for a charge's images. A level (q/q′) is the Fermi level at which those charges tie. Levels are counted from the same method's conduction edge in the perfect cell, with its atoms at rest, so a negative one is in the gap and a positive one in the band. That edge is at Γ, from a 2×2×2 mesh. Electrons that spread over more than a quarter of the atoms are the band's, and give no value. Atoms' shares and charges, lengths and harmonic wavenumbers are r²SCAN's. A free energy adds the ideal gas and three modes for each atom that comes or goes, and no other change in the film's vibrations or edges. To see whether the glass itself had relaxed, each full shell's form was undone, with any missing O put back in the best of up to 25 holes. A form one hop away wasn't, and may include such a gain. It's the end of one of the lowest few hops, and others may end lower. In, Ga and Zn count as bonded to O within 2.65, 2.35 and 2.5 Å, and to H within 2.45, 2.2 and 2.25. A bond to O is broken or made if it passes that by 0.15 Å on both sides. Coordinates are in Å from the O, the vacant site, the H or the middle of two H.", "film's_making": "The film is modelled by 7 cubic, periodic and stoichiometric cells of 180 atoms, with no surface and no hydrogen of their own. A learned potential cooled each from a melt, at 30 K/ps from 1,900 to 700 K, at no pressure. Most compositions were cooled more slowly, but those like this one then tend to crystallise. 5 more of this film's cells were dropped for beginning to crystallise. r²SCAN relaxed the cells to zero pressure, though a cube keeps a shear stress of about 1 GPa, and aged them: it put a vacancy (neutral, and +2) or a proton at each O, or a hydride beside each metal atom, relaxed, undid that and relaxed again, and kept any form that was over 0.04 eV lower with no O–O or metal–metal bond. A wider search can still find lower ones. A sputtered or ALD film isn't made so, and its structure may differ.", "known_errors": "At 34 sites r²SCAN's search was repeated with twice the effort and another seed. Of their 60 forms, 49 kept their energy within 0.05 eV. Seven came out lower, by up to 0.4 eV (about 30% of r²SCAN's gap), and four higher, by up to 0.75. Forms in five compositions were relaxed again in cells eight times as large, in r²SCAN at the lower cutoff and with no new search. Some bare vacancies then gave their electrons to the band, and fell by 0.4 to 1.5 eV (30% of r²SCAN's gap or more), so the small cell can hold forms that a film wouldn't. They were all three neutral ones whose filled level lay within 0.3 eV of the conduction edge, three of 13 from there to 0.7, and seven of nine at +1 within 0.6, but none of 13 deeper forms. With electrons kept at the defect, 39 levels moved by 0.05 eV (root mean square; 4% of that gap), and 81 formation energies by 0.06, but 20 others, in which more than five atoms move over 0.5 Å, by 0.18 (15%). At the same structures, 16 r²SCAN levels differed in VASP by 0.04 eV, and 40 formation energies by 0.07 (root mean squares; 3 and 5% of the gap). From each method's conduction edge, 29 levels lay on average 0.57 eV higher in r²SCAN than in the RPA with G₀W₀'s edge, and 0.40 higher in HSE06 (19 and 14% of G₀W₀'s gap). DD-PBE0's and HISS's differed from the RPA's by 2 and 5% of it (root mean squares), though their gaps are 17% wider. Those tests were made before the hydroxyl was searched at −1. With about twice the starts its energy stayed within 0.05 eV at 17 of 24 sites, fell at six, by up to 0.3 eV (about 25% of r²SCAN's gap), and rose at one, by 0.4. A site then also starts from the whole cell's other minima, which lowered about one in eight, by a median of 0.3 eV and up to 1.2. Others may be missed by as much. In cells eight times as large, 20 forms with two electrons trapped beside one H were relaxed again too. Five of the nine whose filled level lay over r²SCAN's conduction edge or within 0.3 eV of it gave them to the band, but none of 11 deeper ones. With their electrons kept, their levels moved by 0.05 eV (root mean square; 3% of r²SCAN's gap). With the hydroxyl, 13 r²SCAN levels differed in VASP by 0.02 eV (2% of the gap), and 11 lay on average 0.57 eV over the RPA's, HSE06's 0.36 over, DD-PBE0's 0.04 under and HISS's 0.06 over (19, 12, 1 and 2% of G₀W₀'s gap). The correction for images puts its whole charge at the H, which by a model of two point charges lowers its level by about 0.02 eV.", "lab_check": "We found no measured thermodynamic level or formation energy of this defect in an amorphous film, so those and their trends with composition are unchecked. r²SCAN and HSE06 make H a shallow donor in crystalline ZnO, In₂O₃ and β-Ga₂O₃, as H or muonium is observed to be, while DD-PBE0 and HISS put its (+1/−1) level 0.3 eV under β-Ga₂O₃'s conduction edge. In dense amorphous InGaZnO₄ each method makes the lowest H⁺ stabler than the lowest H⁻ up to the conduction edge, in all eight cells, and in HSE06 no neutral atom was stable at any of 58 sites, as measured carriers and muons imply. A hydroxyl beside two trapped electrons, which was searched after that check, is stabler than the cell's lowest H⁺ at the edge in one of them in DD-PBE0 and HISS, and in none in r²SCAN or HSE06. With no bar set, H⁻'s filled level there (at the 50 or so sites where it stood out from the valence band) was on average 27% shallower in HSE06 than a measured state that grows with H but may be OH's, and 3 to 6% deeper in HISS and DD-PBE0. Five of hydrogen's harmonic wavenumbers in crystalline ZnO and In₂O₃ were 5.3% from measured ones in r²SCAN (root mean square, with the stretches' anharmonicity taken out), which just misses our bar of 5%. HSE06's gap of amorphous InGaZnO₄ is 21% under measured ones, and DD-PBE0's and HISS's are 8 to 9% over.", "cell": {"atoms": "In72 O108", "side_Å": 13.44, "film's_density_g/cm³": 6.77}, "site": "cell 4, site 143, an O that was chosen at random, apart from its cell's others", "cell's_gap_eV": {"r²SCAN": 0.99, "HSE06": 1.93, "DD-PBE0": 2.55, "HISS": 2.83, "HSE06, relaxed": 2.04}, "calculated_static_permittivity_in_the_correction": 15.9, "charges": [{"charge": "+1", "starting_structures": "54, of which 13 went to another place or bonding", "hydrogen_is": "a hydroxyl", "hydrogen": [{"nearest_O_Å": 0.995, "next_O_Å": 1.71, "between_those_O_Å": 2.7, "nearest_O's_metals": "In at 2.17 Å (6 O), In at 2.35 Å (6 O)", "Bader_charge_e": 0.58}], "from_the_chosen_site_Å": 1.03, "film's_change": {"furthest_move": "In by 0.55 Å", "move_over_0.5_Å": "1 In", "bonds_broken": "1 In–O"}, "atoms_within_3.5_Å_xyz": "H 0.00 0.00 0.00; O 0.39 0.38 0.83; O -0.60 -0.75 -1.41; In -0.09 1.18 -2.08; In 0.65 -1.56 1.75; In -2.56 -1.05 -0.41; O -1.17 -2.41 0.84; In -1.26 1.09 2.36; O -1.86 1.98 -1.17; O -2.77 0.48 1.05; O 1.70 0.27 -2.64; In 0.90 -1.71 -2.72; In 3.03 1.17 1.11; O -0.29 -0.43 3.45; O 2.75 -0.77 2.00", "H's_wavenumbers_cm⁻¹": [3106, 1180, 928], "formation_energy_eV": {"r²SCAN": -1.41, "HSE06": -1.3, "DD-PBE0": -1.03, "HISS": -0.96, "HSE06, relaxed": -1.25}, "of_which_the_images'_correction_in_r²SCAN_eV": 0.09, "to_add_for_a_free_energy_eV": {"for its H, against 0.05 bar of H₂": {"250 °C": 0.57}}}, {"charge": "0", "searched_without": "any start from the hydroxyl beside trapped electrons, which with one electron may be a form too, and the lowest", "starting_structures": "2, of which 2 gave electrons to the conduction band", "no_form": "r²SCAN found none here, and the hybrids weren't tried."}, {"charge": "−1", "searched_as": "H⁻ on metal", "starting_structures": "45, of which 24 gave electrons to the conduction band", "hydrogen_is": "H on metal", "hydrogen": [{"nearest_O_Å": 2.397, "its_metals": "In at 1.86 Å (5 O), In at 1.87 Å (5 O)", "Bader_charge_e": -0.46}], "from_the_chosen_site_Å": 3.1, "film's_change": {"furthest_move": "O by 1.54 Å", "move_over_0.5_Å": "2 O and 1 In", "bonds_broken": "4 In–O", "bonds_made": "2 In–O"}, "atoms_within_3.5_Å_xyz": "H 0.00 0.00 0.00; In -0.71 -1.66 0.45; In 1.12 1.46 0.29; O -0.92 2.17 -0.43; O 2.31 -0.13 1.06; O -2.53 -0.46 0.74; In -1.80 1.34 1.46; O -1.69 -1.03 -1.80; O 0.98 -2.43 -0.62; In -1.35 1.00 -2.14; O 0.07 1.97 2.18; O -0.13 -1.99 2.55; In 2.97 -1.69 -0.35; O 1.96 2.50 -1.42", "H's_wavenumbers_cm⁻¹": [1692, 874, 456], "highest_filled_Kohn–Sham_level_with_over_8%_on_H,_where_near_or_over_the_valence_edge_eV": {"HSE06": -1.7, "DD-PBE0": -2.32, "HISS": -2.52, "HSE06, relaxed": -1.78}, "formation_energy_eV": {"r²SCAN": 1.26, "HSE06": 1.07, "DD-PBE0": 0.79, "HISS": 0.52, "HSE06, relaxed": 1.04}, "of_which_the_images'_correction_in_r²SCAN_eV": 0.07, "to_add_for_a_free_energy_eV": {"for its H, against 0.05 bar of H₂": {"100 °C": 0.3}}}, {"charge": "−1", "searched_as": "a hydroxyl beside two trapped electrons", "starting_structures": "92, of which 72 gave electrons to the conduction band, 5 trapped their charge elsewhere in the film and 1 went to another place or bonding", "hydrogen_is": "a hydroxyl", "hydrogen": [{"nearest_O_Å": 0.97, "next_O_Å": 2.21, "between_those_O_Å": 3.14, "nearest_O's_metals": "In at 2.31 Å (6 O), In at 2.32 Å (6 O), In at 2.49 Å (6 O)", "Bader_charge_e": 0.55}], "trapped_electrons": {"of_the_highest_filled_level": "In with 4 O has 19% (and gains 0.66 e), In with 5 O has 9% (and gains 0.29 e), In with 4 O has 5% (and gains 0.18 e)", "closest_of_those_metals": "In–In at 3.02 Å, against 3.57 in the perfect film"}, "from_the_chosen_site_Å": 0.83, "film's_change": {"furthest_move": "O by 3.00 Å", "move_over_0.5_Å": "5 O and 2 In", "bonds_broken": "11 In–O", "bonds_made": "10 In–O"}, "atoms_within_3.5_Å_xyz": "H 0.00 0.00 0.00; O 0.51 -0.62 -0.55; O -1.31 1.69 0.55; In -2.25 -0.28 1.25; O 1.65 0.77 1.85; In 2.64 -0.15 0.22; In -0.39 -0.33 -2.66; O -0.77 -1.57 2.08; In 0.55 2.43 1.36; In 0.21 -2.78 0.65; O -2.25 0.67 -2.02; O 2.29 -2.12 1.00; In -1.44 2.57 -1.45; O 0.40 3.29 -0.67; O 2.77 1.11 -1.66; O 0.04 1.70 -2.99; O -1.10 -2.26 -2.39", "H's_wavenumbers_cm⁻¹": [3650, 829, 713], "trapped_electrons'_Kohn–Sham_level_eV": {"r²SCAN": 0.06, "HSE06": -0.33, "DD-PBE0": -0.91, "HISS": -0.74, "HSE06, relaxed": -0.49}, "formation_energy_eV": {"r²SCAN": 0.91, "HSE06": 0.72, "DD-PBE0": 0.46, "HISS": 0.46, "HSE06, relaxed": 0.69}, "of_which_the_images'_correction_in_r²SCAN_eV": 0.05, "relaxed_at_+1,_in_r²SCAN_at_the_lower_cutoff": {"over_the_form_given_at_+1_eV": 0.2, "film's_furthest_atom_from_its_first_place_Å": 2.46}}], "level_(+1/−1)_from_the_conduction_edge_eV": {"r²SCAN": 1.16, "HSE06": 1.01, "DD-PBE0": 0.74, "HISS": 0.71, "HSE06, relaxed": 0.97}, "that_level_with_each_form_at_−1_eV": {"searched as H⁻ on metal": {"r²SCAN": 1.33, "HSE06": 1.19, "DD-PBE0": 0.91, "HISS": 0.74, "HSE06, relaxed": 1.14}, "searched as a hydroxyl beside two trapped electrons": {"r²SCAN": 1.16, "HSE06": 1.01, "DD-PBE0": 0.74, "HISS": 0.71, "HSE06, relaxed": 0.97}}, "stable_charge_at_the_conduction_edge,_before_any_hop": {"r²SCAN": "+1", "HSE06": "+1", "DD-PBE0": "+1", "HISS": "+1", "HSE06, relaxed": "+1"}, "those_methods_agree_on_it": true, "repeats": [{"method": "r²SCAN in VASP 6.6.1, with its usual PAW potentials (In_d, Ga_d, Zn, O and H), at 600 eV and at the same k-point and structures. Where a filled level lies within 0.5 eV of the conduction edge, the lower of a singlet and a triplet is taken. A charged cell's PBEsol start warns of BRMIX, as it begins from neutral atoms. The gases, the alignment, the gap and the edge are VASP's own, the last two from a run at Γ alone.", "cell's_gap_eV": 0.96, "formation_energy_by_charge,_with_the_first_form_at_−1_eV": {"+1": -1.39, "−1": 1.27}, "level_(+1/−1)_with_the_first_form_at_−1,_from_the_conduction_edge_eV": 1.33}], "notes": ["In the first form at −1, the film doesn't go back once the defect is undone, but in r²SCAN stays 0.33 eV over where it began.", "In the second form at −1, in r²SCAN, the highest filled level lies over the conduction edge or within 0.3 eV of it, so in a larger cell the band may take its electrons."], "note_on_the_runs": "A run of rough relaxations has up to four, with the time of all and the steps of the longest.", "run_times": ["rough r²SCAN relaxations of a search, in our DFT code, 30 runs (180 to 181 atoms): 78 to 660 s each on 8 vCPUs (AMD EPYC, Intel Xeon).", "relaxations with a learned potential, and not DFT, 2 runs (181 atoms): 8 s each on one shared H100.", "r²SCAN relaxation and single point, in our DFT code, 5 runs (180 to 181 atoms): 187 to 422 s each on 8 vCPUs (AMD EPYC).", "single points in HSE06, DD-PBE0, HISS, with the search for lower states, in our DFT code, 3 runs (180 to 181 atoms): 40 to 54 s each on one H200.", "HSE06 relaxation and single point, in our DFT code, 3 runs (180 to 181 atoms): 27 to 30 s each on one H200.", "r²SCAN force constants by finite differences, in our DFT code, 3 runs (181 atoms): 382 to 563 s each on 8 vCPUs (AMD EPYC, Intel Xeon).", "the molecule H₂ in each method, in our DFT code (2 atoms): 69 s on one H200.", "rough r²SCAN relaxations of a search, in our DFT code, 26 runs (180 to 181 atoms): 186 to 2,955 s each on 4 vCPUs (AMD EPYC, Intel Xeon).", "single points in HSE06, DD-PBE0, HISS, with the search for lower states, in our DFT code (181 atoms): 1,721 s on 16 vCPUs (Intel Xeon).", "HSE06 relaxation and single point, in our DFT code (181 atoms): 579 s on 16 vCPUs (AMD EPYC).", "rough r²SCAN relaxations of a search, in our DFT code (180 atoms): 16 s on one H200.", "r²SCAN relaxation and single point, in our DFT code (180 atoms): 17 s on one H200.", "single points in r²SCAN, HSE06, DD-PBE0, HISS, with the search for lower states, in our DFT code (180 atoms): 139 s on one H200.", "single points in HSE06, with the search for lower states, in our DFT code (180 atoms): 42 s on one H200."]}